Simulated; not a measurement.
{"formula": "UCm2N4", "space_group": "Pbam", "property": "electric field gradients and quadrupole couplings", "method": {"name": "r²SCAN", "program": "dft", "known_error": "In our tests on 74 crystals, none a known magnet or with a U, 83 quadrupole couplings lay typically 10% from the measured ones, but small ones can be far off, and in four salts with nearly degenerate d orbitals Fe's Mössbauer splittings were mostly 1.6 to 3 times too large."}, "notes": ["The gradients are for atoms at rest. Vzz is the tensor's principal value of largest size. A coupling is the size of eQVzz/h, for the isotope's tabulated quadrupole moment Q (Stone, IAEA, INDC(NDS)-0833, 2021). A site's number counts its element's sites in the structure's order.", "Spin–orbit coupling is left out, which can move the gradients at and beside U and Cm. In our tests it moved some heavy elements' by next to nothing, and Bi's in Bi₂Se₃ by over half.", "The gradients are those of the magnetic state, whose order, uneven filling of the orbitals or slight distortion can give a site a gradient or an asymmetry that the structure's symmetry forbids. Where it makes a site's atoms differ, the largest is given. An NQR line leaves out the hyperfine field of that order, which would split it.", "The remaining notes are on the crystal's structure and ground state.", "Nearly all the compounds of Cm from which the hull is built are copies of like elements' compounds, so a missing competing phase is likelier than usual.", "In our tests against measurement, r²SCAN bound U₂N₃ too strongly, by 0.12 to 0.15 eV per atom, though it had UN's formation energy right.", "The gap in r²SCAN is typically 20 to 30% too narrow, by our tests.", "With spin–orbit coupling a gap in r²SCAN is usually too narrow, so it needn't be nearer the real one than the gap without.", "r²SCAN can choose the wrong magnetic order, or give one to a crystal that really has none."], "caution": "Some of these results are doubtful; see the notes after them.", "values": {"sites": {"U": {"Vzz_1e21_V_per_m2": null}, "Cm": {"Vzz_1e21_V_per_m2": null}, "N1": {"Vzz_1e21_V_per_m2": 0.62, "asymmetry": 0.89, "Vzz_axis": "at 87° to its shortest bond (to U)", "isotope": "14N", "quadrupole_coupling_size_MHz": 0.308, "highest_NQR_line_MHz": 0.299}, "N2": {"Vzz_1e21_V_per_m2": 0.71, "asymmetry": 0.27, "Vzz_axis": "towards a neighbouring Cm", "isotope": "14N", "quadrupole_coupling_size_MHz": 0.352, "highest_NQR_line_MHz": 0.287}}}, "structure": {"cell": {"a": 5.889, "b": 9.944, "c": 3.57}, "sites": [["U", "2a", 0, 0, 0], ["Cm", "4h", 0.0608, 0.3231, 0.5], ["N", "4g", 0.1409, 0.8094, 0], ["N", "4h", 0.2288, 0.0427, 0.5]], "relaxed_in": "r²SCAN", "starting_structure": "a guess, made by putting other elements into another crystal's structure, with its cell estimated from like compounds, by learned potentials and a fit to DFT's volumes"}, "ground_state": {"method": "r²SCAN", "program": "dft", "energy_above_hull_meV_per_atom": 0, "magnetic_order": "antiferromagnetic"}, "notes_on_the_results": {"notes": ["In 10²¹ V/m², Vzz comes out as −48.8 (asymmetry 0.98) at U and −27.5 (asymmetry 0.04) at Cm. That isn't given as a value, since the f shell may be partly filled, and this calculation can't be relied on for which of its orbitals are filled.", "By Löwdin's projections, N1's p orbital along the axis of Vzz holds 1.34 electrons, and the two across it 1.33 each on average; N2's p orbital along the axis of Vzz holds 1.34 electrons, and the two across it 1.33 each on average. These counts move charge from anions to cations, so they compare only between sites with like neighbours, and to about 0.03 electron. In our tests an imbalance of under 0.2 electron followed the gradient poorly.", "Where the asymmetry is near 1, Vzz's sign and axis say little.", "The remaining notes are on the crystal's structure and ground state.", "The ground state's band edges weren't searched for again with spin–orbit coupling, so its gap with that may be too wide."]}, "run_times": {"this_property": ["r²SCAN single point with electric field gradients (28 atoms, 90 k-points, spin-polarised): 64 s on 16 vCPUs (Intel Xeon).", "r²SCAN single point (28 atoms, 90 k-points, spin-polarised): 94 s on 16 vCPUs (Intel Xeon).", "Together these used 42 vCPU-minutes."]}}